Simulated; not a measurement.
{"formula": "V2Cr6Mn", "space_group": "C2/m", "property": "magnetic ground state among collinear orders", "method": {"name": "r²SCAN", "program": "dft", "known_error": "On metals of V to Ni other than oxides and halides in our tests, it told rightly whether a magnet has a net moment or is an antiferromagnet in 82 of 96, made strong magnets' net moments 14% too large on average, and gave moments to 13 of 22 that have no magnetic order. Its competing phases and elements may have used any of our builds. Put on one zero, their energies agreed within 0.13 meV per atom in nine of ten, but about one magnetic run in fifty ended in another state."}, "notes": ["The moments are spins alone, and a site's is that within a sphere whose radius is about 0.4 of its atom's shortest bond.", "A label such as Cr1 counts that element's sites, in the structure's order.", "r²SCAN puts the magnetic metals Cr, Fe and Co too low in energy beside many of their compounds, so one that has been made can seem unstable, most of all where that element is among its competing phases.", "Plain r²SCAN's moments in the antiferromagnetic metals that we tested were about right where the measured ones are large, but 1 to 2 μB too high where those are about 2 μB or less. Plain r²SCAN also gives moments, small or large, to many metals that have no magnetic order."], "caution": "Some of these results are doubtful; see the notes after them.", "values": {"magnetic_order": "antiferromagnetic", "kind_of_order_is_decided_in_this_method": true, "net_moment_μB_per_formula_unit": 0.0, "site_moments_μB": {"V": [1.66, -1.66], "Cr1": [2.34, -2.34], "Cr2": [2.4, -2.4], "Cr3": [2.39, -2.39], "Mn": [2.81, -2.81]}, "list_of_orders": [{"order": "the ground state's order (spins opposed in all of the Cr1–Cr3 pairs at 2.49 Å, all of the Cr3–Cr3 pairs at 2.49 Å and all of the Cr1–V pairs at 2.50 Å)", "energy_meV_per_magnetic_atom": -163}, {"order": "spins opposed in half of the Cr1–Cr3 pairs at 2.49 Å, none of the Cr3–Cr3 pairs at 2.49 Å and all of the Cr1–V pairs at 2.50 Å (1.2 μB on V and 0.3 to 2.1 μB on Cr)", "energy_meV_per_magnetic_atom": -71}, {"order": "spins opposed in all of the Cr1–Cr3 pairs at 2.49 Å, none of the Cr3–Cr3 pairs at 2.49 Å and all of the Cr1–V pairs at 2.50 Å (0.3 μB on V, 0.8 to 1.2 μB on Cr and 2.2 μB on Mn)", "energy_meV_per_magnetic_atom": 0}]}, "structure": {"cell": {"a": 9.385, "b": 2.958, "c": 8.898, "beta": 108.58}, "sites": [["V", "4i", 0.3354, 0, 0.7786], ["Cr", "4i", 0.0006, 0, 0.6665], ["Cr", "4i", 0.3301, 0, 0.112], ["Cr", "4i", 0.3336, 0, 0.4446], ["Mn", "2a", 0, 0, 0]], "relaxed_in": "r²SCAN", "starting_structure": "a calculated one from the Alexandria database"}, "ground_state": {"method": "r²SCAN", "program": "dft", "energy_above_hull_meV_per_atom": 25}, "notes_on_the_results": {"notes": ["By their coarse meshes of k-points, the list's energies can be several meV off.", "Spins are opposed in all of the Cr2–Cr2 pairs at 2.55 Å and in all of the Cr2–V pairs at 2.55 Å. The spins form alternating (010) layers, 1.5 Å apart.", "This is the lowest state found from 31 collinear starts. The list's distances and energies, per V or Cr or Mn atom, are from rougher runs with fewer k-points, on one structure close to the final one. With the two compared states relaxed and with the full k-points, this state lies 165 meV per V or Cr or Mn atom below the state without moments. The list leaves out further states, from +16.5 up."]}}